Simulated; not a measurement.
{"formula": "LaMo2SbO9", "space_group": "C2/c", "property": "surface energy and band edges", "of": {"face": "(0 0 1)", "termination": "O, with O at 0.99 Å, Mo at 1.39 Å, O at 1.80 Å, Sb at 2.00 Å, O at 2.15 Å, 2 O at 2.55 Å and MoO at 3.45 Å beneath it as cut"}, "method": {"name": "r²SCAN on a slab", "program": "dft"}, "notes": ["The cut isn't flat, but goes round some atoms.", "The cut breaks 6.2 La–O (2.49 to 2.52 Å) and 2.1 Sb–O (1.99 Å) bonds per nm², for the two new faces together.", "The slab is bare and stoichiometric. A learned potential (PET-OMat) chose its cut and starting positions, from which r²SCAN relaxed it, with its middle held.", "The values leave out spin–orbit coupling.", "The remaining notes are on the crystal's structure and ground state.", "In a wide-gap oxide of Ti, V, Nb, Ta, Mo or W, the gap in r²SCAN is typically 0 to 15% below the measured edge of absorption, by our tests."], "caution": "Some of these results are doubtful; see the notes after them.", "structure": {"cell": {"a": 13.22, "b": 14.628, "c": 11.025, "beta": 123.44}, "sites": [["La", "4e", 0, 0.1233, 0.25], ["La", "4e", 0, 0.676, 0.25], ["Mo", "8f", 0.1553, 0.1054, 0.0285], ["Mo", "8f", 0.2487, 0.1861, 0.6981], ["Sb", "8f", 0.1337, 0.4872, 0.5378], ["O", "8f", 0.0179, 0.4439, 0.5985], ["O", "8f", 0.0776, 0.0192, 0.9018], ["O", "8f", 0.0879, 0.2105, 0.9456], ["O", "8f", 0.1256, 0.2623, 0.2847], ["O", "8f", 0.1444, 0.0862, 0.1792], ["O", "8f", 0.1431, 0.1588, 0.5165], ["O", "8f", 0.1824, 0.2634, 0.7563], ["O", "8f", 0.1915, 0.4083, 0.9286], ["O", "8f", 0.202, 0.4189, 0.1944]], "relaxed_in": "r²SCAN", "starting_structure": "a calculated one from the Materials Project", "slab": {"atoms": 156, "thickness_A": 27.6, "surface_cell": {"a": 9.86, "b": 9.86, "gamma": 95.8}}}, "values": {"surface_energy_J_per_m2": null, "ionisation_energy_eV": null, "electron_affinity_eV": null}, "ground_state": {"method": "r²SCAN", "program": "dft", "energy_above_hull_meV_per_atom": 0, "magnetic_order": "none"}, "notes_on_the_results": {"notes": ["More than 3.5 Å below the face, neighbouring atoms move 0.7 Å against each other as the slab relaxes, so it may no longer be a piece of this crystal. So its figures are unreliable, and none is given as a value."], "on_the_method": {"known_error": "None applies, since it gives no value."}}, "run_times": {"this_property": ["The learned potential PET-OMat, first guess at the structure, which DFT may not use (52 atoms): 20 s on 4 vCPUs (AMD EPYC).", "The learned potential PET-OMat, screening and relaxations of candidate slabs, 4 runs: from 4.0 min (at most 128 atoms, 1 face) to 20 min (at most 128 atoms, 9 faces) on 16 vCPUs (AMD EPYC), summing to 48 min.", "r²SCAN relaxation in a fixed cell, 5 runs (4 k-points, cell with vacuum): from 83 s (104 atoms, 10 steps) to 4.1 min (156 atoms, 15 steps) on 16 vCPUs, summing to 12 min.", "r²SCAN relaxation in a fixed cell (104 atoms, 4 k-points, cell with vacuum, 8 steps): 6 s on one H100 GPU.", "r²SCAN single point, 5 runs: from 23 s (52 atoms, 16 k-points) to 4.5 min (104 atoms, 4 k-points, cell with vacuum) on 4 vCPUs (Intel Xeon), summing to 11 min.", "r²SCAN single point, 5 runs (cell with vacuum): from 28 s (104 atoms, 2 k-points) to 2.0 min (156 atoms, 9 k-points) on 16 vCPUs (AMD EPYC), summing to 6.0 min.", "r²SCAN single point (104 atoms, 9 k-points, cell with vacuum): 5 s on one H100 GPU.", "r²SCAN single point with band energies, 5 runs: from 10 s (52 atoms, 9 k-points, bands at 1 k-point) to 4.4 min (156 atoms, 9 k-points, bands at 14 k-points, cell with vacuum) on 16 vCPUs (AMD EPYC), summing to 12 min.", "HSE06 single point with band energies (52 atoms, 9 k-points, bands at 2 k-points): 44 s on 32 vCPUs (AMD EPYC).", "HSE06 single point, 2 runs (104 atoms, cell with vacuum): 3.5 min (2 k-points) and 5.3 min (4 k-points) on 16 vCPUs (AMD EPYC).", "Together these used 24 vCPU-hours and 11 s of an H100.", "These runs were for 3 cuts of its faces together."]}}